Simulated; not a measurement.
{"formula": "Fr3Hg2F9", "space_group": "P-3m1", "property": "electric field gradients and quadrupole couplings", "method": {"name": "r²SCAN", "program": "dft", "known_error": "These runs use the DFT code's usual PAW data, as the ground state did."}, "notes": ["The gradients are for atoms at rest. Vzz is the tensor's principal value of largest size. A coupling is the size of eQVzz/h, for the isotope's tabulated quadrupole moment Q (Stone, IAEA, INDC(NDS)-0833, 2021). A site's number counts its element's sites in the structure's order.", "Spin–orbit coupling is left out, which can move the gradients at and beside Hg. In our tests it moved some heavy elements' by next to nothing, and Bi's in Bi₂Se₃ by over half.", "We haven't compared a gradient at Fr1, Fr2 and Hg with measurement, so the known error doesn't cover it.", "The remaining notes are on the crystal's structure and ground state.", "Nearly all the compounds of Fr from which the hull is built are copies of like elements' compounds, so a missing competing phase is likelier than usual.", "r²SCAN can choose the wrong magnetic order, or give one to a crystal that really has none."], "caution": "The crystal's structure or ground state is in some doubt; see the notes after the results.", "values": {"sites": {"Fr1": {"Vzz_1e21_V_per_m2": -17.4, "asymmetry": 0.07}, "Fr2": {"Vzz_1e21_V_per_m2": 9.19, "asymmetry": 0.17}, "Hg": {"Vzz_1e21_V_per_m2": 7.2, "asymmetry": 0.34, "Vzz_axis": "at 30° to its shortest bond (to F)", "isotope": "201Hg", "quadrupole_coupling_size_MHz": 67.4, "highest_NQR_line_MHz": 34.3}, "F1": {"Vzz_1e21_V_per_m2": 21.0, "asymmetry": 0.01}, "F2": {"Vzz_1e21_V_per_m2": 18.7, "asymmetry": 0.0}}}, "structure": {"cell": {"a": 6.481, "c": 8.183}, "sites": [["Fr", "1a", 0, 0, 0], ["Fr", "2d", "1/3", "2/3", 0.3649], ["Hg", "2d", "1/3", "2/3", 0.8504], ["F", "3e", 0.5, 0, 0], ["F", "6i", 0.1779, 0.8221, 0.7025]], "relaxed_in": "r²SCAN", "starting_structure": "a guess, made by putting other elements into another crystal's structure, with its cell estimated from like compounds, by learned potentials and a fit to DFT's volumes"}, "ground_state": {"method": "r²SCAN", "program": "dft", "energy_above_hull_meV_per_atom": 32, "magnetic_order": "antiferromagnetic"}, "notes_on_the_results": {"notes": ["The gradients are those of the magnetic state, whose order, uneven filling of the orbitals or slight distortion can give a site a gradient or an asymmetry that the structure's symmetry forbids. Where it makes a site's atoms differ, the largest is given. Vzz runs from +19.8 to +21.0 at F1 and from +15.7 to +18.7 at F2. An NQR line leaves out the hyperfine field of that order, which would split it.", "The remaining notes are on the crystal's structure and ground state.", "In its magnetic order, a distortion strains the crystal by up to 1.2% and shifts atoms by up to 0.02 Å, which is averaged out in the structure that is given.", "The ground state's band edges weren't searched for again with spin–orbit coupling, so its gap with that may be too wide.", "In r²SCAN, a gap as narrow as this crystal's is often half the real one, or less."]}, "run_times": {"this_property": ["r²SCAN single point with electric field gradients (28 atoms, 192 k-points, spin-polarised): 48 s on 16 vCPUs (Intel Xeon)."]}}